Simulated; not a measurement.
{"formula": "Ti4PdN2", "space_group": "Cmcm", "property": "orbital make-up of the electronic states", "method": {"name": "r²SCAN, with Löwdin's projections of the states", "program": "our DFT code", "known_error": "In our tests on 61 crystals, our DFT code and VASP agreed within 0.05 eV on a centre and 1 point on a share nine times in ten, but another choice of orbitals often changes a share by 10 to 60% of itself, and typically moves a centre by 0.1 eV, or by 0.3 for an early metal's d and 0.7 for a metal's p."}, "notes": ["Our DFT code projects the states on free atoms' orbitals, made orthogonal by Löwdin's method, and our own script averages over energy, so counts and shares are approximate.", "A shell's centre is the mean energy of the middle 80% of its filled states, over all its element's atoms, and its marks are the means around their 10% and 90% points. Its count includes its share of the bonds, so a formally empty shell has one too.", "What a shell has below the lowest energy that is counted, as in the 2s bands of N, O and F, is left out, so its count can be short.", "Energies are from the Fermi level, and states are counted down to −12 eV. A shell may have gaps between its marks, so its centre is a mean and needn't be a level. Weight in a distant band can pull a mark far out, and the centre too.", "Densities of states are of both spins, and are converged to about 5%, except beside narrow peaks and in dips. Those at the Fermi level are averaged over about 0.1 eV, so beside a steep edge they take in its tail.", "The rest of the states lies in shells that aren't named, such as most elements' outer s, or in no orbital, as between the atoms. Most metals' empty p shells aren't projected on, so their neighbours' counts and shares take in part of that weight."], "values": {"filled_shells": {"Ti 3d": {"electrons_per_atom": 2.7, "centre_eV": -2.4, "lower_mark_eV": -5.6, "upper_mark_eV": -0.3}, "Pd 4d": {"electrons_per_atom": 9.1, "centre_eV": -4.1, "lower_mark_eV": -5.1, "upper_mark_eV": -3.0}, "N 2p": {"electrons_per_atom": 4.2, "centre_eV": -5.18, "lower_mark_eV": -6.4, "upper_mark_eV": -3.7}}, "states_at_the_fermi_level_per_eV_per_atom": 0.58, "mean_states_per_eV_per_atom_in_ranges_from_the_fermi_level": {"−1.5 to 0 eV": 0.71, "−0.3 to 0 eV": 0.55, "0 to 0.3 eV": 0.57, "0 to 1.5 eV": 0.68}, "shares_at_the_fermi_level_percent": {"Ti 3d": 80, "Pd 4d": 9, "N 2p": 3, "the rest": 8}, "states_at_the_fermi_level_per_eV_per_atom_of_its_element": {"Ti 3d": 0.8, "Pd 4d": 0.37, "N 2p": 0.066}}, "structure": {"cell": {"a": 3.061, "b": 10.396, "c": 10.955}, "sites": [["Ti", "4a", 0, 0, 0], ["Ti", "4c", 0, 0.4149, 0.25], ["Ti", "8f", 0, 0.2589, 0.604], ["Pd", "4c", 0, 0.1089, 0.25], ["N", "8f", 0, 0.3664, 0.0594]], "relaxed_in": "r²SCAN", "starting_structure": "a calculated one from the Alexandria database"}, "ground_state": {"method": "r²SCAN", "program": "our DFT code", "energy_above_hull_meV_per_atom": 38, "magnetic_order": "none"}, "notes_on_the_results": {"notes": ["Within 1.5 eV of the Fermi level the density of states, per eV and atom and averaged over about 0.1 eV, is highest (1.12) at +1.45 eV. Within 1.5 eV of the Fermi level it is lowest (0.43) at +0.55 eV."]}, "run_times": {"this_property": ["Our DFT code, r²SCAN single point with density of states (14 atoms, 576 k-points, 2,904-point k-mesh for the density of states): 57 s on 16 vCPUs (AMD EPYC)."]}}